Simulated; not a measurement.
{"formula": "CsOH·3H2O", "space_group": "P2_1/c", "property": "point defect", "of": {"defect": "Cl on O's site", "site": ["O", "4e", 0.002, 0.7067, 0.0973]}, "method": {"name": "r²SCAN+rVV10 supercell at one k-point, searched from several starting structures in PBEsol, relaxed in VASP, given its energies by single points in our DFT code, corrected for its size, and set against HSE06's band edges", "program": "VASP 6.6.1 for the supercells' structures, with our DFT code for their energies, our DFT code for the band edges and the permittivity, and pydefect 0.10.1 for the correction", "known_error": "Twenty donors' levels were 0.15 eV from measured ones on average, but the seven deeper than 0.1 eV were 0.4 off and the worst 1.4; formation energies were 0.5 eV off for Schottky and Frenkel pairs, nearly all in halides, and a like calculation of neutral oxygen vacancies was 0.8 eV off. All those tests but the oxygen vacancies' had VASP's energies for the supercells, and not our DFT code's. The cells weren't relaxed again in our DFT code, which would usually change the energies only slightly."}, "notes": ["Charges from +1 to −1 were calculated, in a supercell of 96 atoms whose images lie 10.4 Å apart. There, at one mean-value k-point, away from Γ, VASP relaxed 14 defect structures with PBEsol, and then, with r²SCAN+rVV10, the best at each charge that the defect held. A relaxation stops, often at its first step in the second functional, once it is predicted to gain under 4 meV more in the first or 8 meV in the second, and that gain is counted. One that runs out of steps may have up to 50 meV left. The size correction (after Kumagai and Oba) uses a static permittivity of 6.7 to 7.7 by axis. Of three sites it is on the one that is lowest at a charge of +1, by 0.09 and 0.16 eV in PBEsol. Its other charges were started only there, and on another site its levels may differ. Of the four sites that O has, only three were calculated.", "The remaining notes are on the crystal's structure and ground state.", "The gap in r²SCAN+rVV10 is typically 20 to 30% too narrow, by our tests."], "caution": "Some of these results are doubtful; see the notes after them.", "structure": {"cell": {"a": 8.597, "b": 5.923, "c": 12.125, "beta": 127.78}, "sites": [["Cs", "4e", 0.1822, 0.1578, 0.2428], ["O", "4e", 0.002, 0.7067, 0.0973], ["O", "4e", 0.2696, 0.6281, 0.4361], ["O", "4e", 0.3042, 0.5345, 0.111], ["O", "4e", 0.4957, 0.1831, 0.1369], ["H", "4e", 0.1129, 0.1207, 0.4807], ["H", "4e", 0.1152, 0.6448, 0.1048], ["H", "4e", 0.3013, 0.6491, 0.0518], ["H", "4e", 0.3419, 0.5129, 0.5102], ["H", "4e", 0.3532, 0.6577, 0.4073], ["H", "4e", 0.4294, 0.6295, 0.263], ["H", "4e", 0.4235, 0.1724, 0.6268]], "relaxed_in": "r²SCAN+rVV10", "starting_structure": "a measured one from the Crystallography Open Database"}, "values": {"host_band_gap_eV": 6.51, "stable_charges": [1, -1], "transition_levels": [{"charges": "+1/-1", "above_valence_band_eV": 4.22, "below_conduction_band_eV": 2.29}], "formation_energy_with_fermi_level_at_valence_band_top_eV": {"+1": -2.38, "-1": 6.06}, "formation_energy_with_fermi_level_in_mid_gap_eV": 0.87, "growth_for_these_energies": {"favours_the_defect": "most", "chemical_potentials_from_elements_at_0_K_eV": {"Cl": -2.1, "O": -1.78}, "in_equilibrium_with": ["H₂ gas at 1000 K and 1 bar", "solid H₂O from the Materials Project", "solid CsCl from the Materials Project"]}}, "ground_state": {"method": "r²SCAN+rVV10", "program": "our DFT code", "energy_above_hull_meV_per_atom": 0, "magnetic_order": "none"}, "notes_on_the_results": {"notes": ["Aligned by the mean electrostatic potential, HSE06's valence-band top lies 0.78 eV below r²SCAN+rVV10's, and its conduction-band bottom 0.38 eV above r²SCAN+rVV10's, whose gap is 5.35 eV with the supercell's settings. Unless it is said below, a deep level stays put while those edges move, so its depth changes by that edge's shift.", "The formation energies and levels are from single points in our DFT code with r²SCAN+rVV10, at the same k-point, on the structures that VASP relaxed: the perfect cell's and the defect's at charges of +1, 0 and −1. The elements' energies are our DFT code's too, as the chemical potentials are. The structures, the spins and the orbitals that decide which states count are VASP's. So are r²SCAN's own gap and band edges above.", "The level (+1/−1) takes more than one electron at once (negative U), and there the charge 0 lies 2.17 eV higher by a hydrogen-like estimate.", "At a charge of +1, it has 2 H at 1.89 Å, where O had 2 H at 0.99 Å, and 2 H atoms have moved 0.8 to 0.9 Å away from the defect's site. At a charge of −1, it has 9 H at 2.36 to 3.13 Å and 2 Cs at 3.22 to 3.35 Å, where O had 9 H at 0.99 to 3.07 Å and 2 Cs at 3.05 to 3.18 Å, and lies 0.3 Å off the site, and 2 H atoms have moved 2.5 to 2.8 Å off their sites.", "Cl₂, H₂ and O₂ are taken as no richer than at 1000 K and 1 bar, and all else is at 0 K. With the Fermi level less than 2.38 eV above the valence-band top, or less than 0.45 eV below the conduction-band bottom, its energy is below zero, so it would form until it had pushed the Fermi level back.", "Only the nearest neighbours are listed, so longer bonds may be left out. HSE06 often makes so wide a gap too narrow, by a few tenths of an eV or, in the widest, by over 2 eV, so levels may lie further from one edge or both than is given, and one just inside the true gap may be missed. The edges' error also passes into the formation energies of charged states, and of those with a shallow or localised carrier.", "The remaining notes are on the crystal's structure and ground state.", "Its volume ends 6% smaller than in the measured structure from which it began. The calculation leaves out thermal and zero-point expansion."]}, "run_times": {"this_property": ["Our DFT code, r²SCAN single point, 2 runs (48 atoms): 7 s (24 k-points) and 13 s (80 k-points) on 16 vCPUs (AMD EPYC).", "Our DFT code, r²SCAN single point with band energies, 2 runs (48 atoms, 24 k-points): 8 s (bands at 21 k-points) and 16 s (bands at 72 k-points) on 16 vCPUs (AMD EPYC).", "Our DFT code, HSE06 single point with band energies (48 atoms, 12 k-points, bands at 2 k-points): 1.9 min on 16 vCPUs (AMD EPYC).", "Our DFT code, r²SCAN single point with band energies (48 atoms, 48 k-points, bands at 4 k-points): 9 s on 16 vCPUs (AMD EPYC).", "Our DFT code, r²SCAN DFPT Γ-point phonons, permittivity and Born charges with their ground state (48 atoms, 24 k-points, further k-points of its own for the field's response): 74 s on 16 vCPUs (AMD EPYC).", "pydefect, finite-size charge corrections, 15 runs: 2 to 4 s each on 4 vCPUs (AMD EPYC), summing to 43 s.", "Our DFT code, r²SCAN+rVV10 single point, 4 runs (96 atoms, 1 k-point): from 19 s (charged cell) to 38 s (spin-polarised) on 4 vCPUs (Intel Xeon), summing to 1.7 min.", "Our DFT code, r²SCAN+rVV10 single point with band energies (48 atoms, 48 k-points, bands at 4 k-points): 36 s on 4 vCPUs (Intel Xeon).", "Its runs, timed or not, include those on the perfect crystal, and any on an element, but not those behind its hull of competing phases."]}}